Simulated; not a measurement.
{"material": "amorphous Hf₅₂La₄₈ oxide", "family": "amorphous high-κ oxides", "design": {"base": "Hf", "second": "La", "second_percent": 48, "third": null, "third_percent": 0, "fourth": null, "fourth_percent": 0, "nitrogen": 0}, "nominal_atomic_percent": {"Hf": 18.84, "La": 17.39, "O": 63.77}, "method": "One cell of this glass, which learned potentials quenched from the melt and DFT then relaxed. One cell's values scatter about the glass's. Springs kept the hot anions from pairing. So fast a quench leaves more disorder than a real glass has, and the composition may really crystallise or unmix. VASP then calculated the cells in r²SCAN+rVV10 at one k-point, without spin. A cell counts as relaxed if no force is over 0.15 eV/Å. A learned potential proposes how the ions follow a strain or a field, and directions in which it slides are pinned. That can leave one cell's modulus a fifth too high. The moduli are Voigt's averages, an upper bound. Neighbours are counted within 1.32 times the cation's usual distance to its three nearest anions, and their means are over the cations. The mean bond length averages each kind of bond's median. The formation energy is from the elements' crystals and molecules, whose runs had their own cutoff and k-meshes, with no correction. The electrons' responses are plain r²SCAN's. The spectrum is of independent electrons on a finer mesh, with the empty bands raised by HSE06's shift. Tauc's line is fitted where α is 30,000 to 200,000 per cm, and no gap is given where it ends well below the cells' lowest transitions. The index is at 633 nm, from ε∞ in a finite field, with that spectrum's dispersion.", "check_against_measurements": {"summary": "Against measurements on dense films and bulk glasses of oxides and oxynitrides, this method's mean error, and its root-mean-square error in a change, were: density 1% low and 5% (45 cases); Young's modulus 18% low and 21% (29 cases); index 1% high and 3% (34 cases); dielectric constant κ 3% low and 37% (76 cases); Tauc gap 13% low and 23% (31 cases, and 1 with no value). Over amorphous materials of all sorts, they were 1% high and 2% for 50 bond lengths, and 1% high and 13% for 53 coordination numbers. No formation energy or thermal conductivity was compared.", "properties": {"density": {"bar": "met", "least_change_taken_as_resolved": "12%"}, "Young's modulus": {"bar": "missed, with an error in a change of 21% (23% among films), against a bar of 11% and 64% for predicting no change", "least_change_taken_as_resolved": "26%"}, "refractive index": {"bar": "missed, with an error in a change of 4.1% among films, against a bar of 3.5% and 19% for predicting no change", "least_change_taken_as_resolved": "7%"}, "dielectric constant κ": {"bar": "missed, with an error in a change of 37% (45% among films), against a bar of 15% and 90% for predicting no change", "least_change_taken_as_resolved": "57%"}, "Tauc gap": {"bar": "missed, with an error in a change of 23%, against a bar of 9% and 39% for predicting no change", "least_change_taken_as_resolved": "26%"}, "mean bond length": {"bar": "missed, with an error in a change of 2.7% among films, against a bar of 2% and 22% for predicting no change", "least_change_taken_as_resolved": "4%"}, "mean coordination number": {"bar": "missed, with an error in a change of 13% (15% among films), against a bar of 10% and 69% for predicting no change", "least_change_taken_as_resolved": "17%"}}}, "known_limit": "In the comparison with measurements, five of nine films with much La or Zr had a calculated κ of 1.6 to 1.8 times the measured one, though two of LaLuO₃ had a third too little. So a rise in κ that comes from adding either may not be real.", "atoms_in_the_cell": {"Hf": 19, "La": 18, "O": 65}, "density_g_per_cm3": 7.742, "youngs_modulus_gpa": 108.965, "mean_coordination": 6.486, "mean_bond_length_angstrom": 2.303, "formation_energy_ev_per_atom": -3.767, "static_dielectric_constant": 21.102, "refractive_index": 2.064, "tauc_gap_ev": 5.355, "bulk_modulus_gpa": 105.268, "shear_modulus_gpa": 41.042, "electronic_dielectric_constant": 4.138, "hse06_gap_between_levels_at_gamma_ev": 4.934, "failures": [], "structure_from_the_learned_potential": {"cubic_cell_side_angstrom": 11.443, "positions_angstrom": {"Hf": [[1.252, 2.484, 5.246], [3.9, 8.474, 5.218], [1.649, 7.995, 8.449], [1.457, 8.333, 2.742], [1.041, 2.452, 1.951], [3.098, 2.774, 9.309], [0.369, 4.155, 8.406], [4.356, 1.545, 0.51], [11.064, 1.24, 7.804], [8.751, 6.291, 8.597], [7.108, 10.887, 0.152], [6.092, 1.245, 8.475], [5.906, 5.165, 8.483], [3.201, 5.601, 6.643], [2.366, 5.216, 3.295], [6.535, 8.379, 3.214], [7.346, 1.812, 2.984], [4.439, 9.159, 1.014], [6.158, 4.661, 2.702]], "La": [[1.614, 10.392, 10.992], [3.501, 11.353, 3.472], [11.203, 6.836, 11.047], [9.648, 9.079, 2.024], [7.151, 7.103, 0.033], [10.138, 1.411, 11.162], [7.025, 3.373, 11.22], [4.892, 2.869, 5.474], [2.724, 11.418, 7.202], [10.558, 11.149, 4.718], [5.032, 8.686, 8.884], [10.012, 4.931, 2.715], [11.15, 7.068, 5.605], [6.757, 10.793, 5.708], [3.422, 5.706, 11.359], [7.415, 6.447, 5.718], [9.865, 9.573, 8.654], [8.697, 3.1, 6.006]], "O": [[9.405, 6.878, 1.386], [6.839, 1.638, 6.657], [0.261, 8.747, 9.793], [11.105, 9.004, 3.803], [3.416, 7.638, 7.181], [4.34, 10.334, 5.968], [5.069, 6.418, 9.854], [7.908, 4.813, 7.363], [8.824, 1.302, 4.286], [10.774, 3.2, 1.176], [10.543, 5.513, 9.085], [2.611, 9.833, 1.75], [2.101, 4.234, 1.531], [7.598, 5.311, 10.0], [4.311, 3.305, 10.889], [7.045, 6.388, 3.337], [0.6, 6.471, 3.444], [3.784, 4.487, 8.328], [6.25, 1.049, 10.572], [5.748, 2.521, 1.736], [4.272, 1.646, 7.88], [4.334, 4.495, 3.436], [2.607, 4.068, 5.476], [8.138, 9.342, 4.12], [3.035, 1.458, 5.216], [2.278, 9.328, 4.385], [7.398, 9.362, 1.579], [2.696, 6.875, 2.004], [5.28, 5.253, 6.463], [3.443, 8.596, 10.908], [5.061, 11.141, 1.135], [8.097, 0.838, 1.358], [9.278, 7.495, 7.032], [9.107, 7.718, 10.004], [2.934, 1.558, 1.859], [6.043, 9.283, 10.857], [0.356, 8.714, 7.106], [6.792, 7.073, 8.061], [10.369, 2.709, 9.004], [9.489, 5.307, 4.927], [6.323, 10.712, 8.078], [9.591, 0.124, 6.993], [11.388, 0.046, 9.322], [1.77, 6.594, 9.912], [3.093, 6.62, 4.815], [0.658, 1.263, 3.649], [8.021, 3.693, 2.097], [3.116, 0.973, 10.374], [11.11, 3.125, 6.484], [0.457, 0.749, 0.781], [4.765, 9.319, 3.33], [6.346, 3.219, 8.948], [1.525, 3.845, 9.964], [0.792, 3.754, 3.666], [2.672, 9.704, 8.721], [5.455, 7.563, 1.572], [5.982, 5.126, 0.791], [5.876, 0.83, 4.056], [0.67, 0.568, 6.155], [1.22, 5.817, 7.272], [1.596, 2.269, 7.89], [5.931, 8.205, 5.26], [8.846, 10.737, 10.642], [6.875, 3.486, 4.361], [0.301, 8.653, 1.102]]}}, "structure_relaxed_by_dft": {"cubic_cell_side_angstrom": 11.413, "positions_angstrom": {"Hf": [[1.248, 2.477, 5.234], [3.902, 8.468, 5.201], [1.629, 7.963, 8.412], [1.459, 8.338, 2.732], [1.037, 2.442, 1.942], [3.089, 2.765, 9.286], [0.377, 4.148, 8.382], [4.35, 1.546, 0.504], [11.022, 1.238, 7.798], [8.73, 6.265, 8.578], [7.081, 10.857, 0.15], [6.083, 1.227, 8.455], [5.883, 5.143, 8.461], [3.196, 5.596, 6.618], [2.351, 5.207, 3.287], [6.527, 8.348, 3.209], [7.323, 1.806, 2.977], [4.429, 9.133, 1.016], [6.131, 4.643, 2.693]], "La": [[1.604, 10.357, 10.958], [3.511, 11.341, 3.458], [11.175, 6.812, 11.024], [9.627, 9.095, 1.982], [7.138, 7.082, 0.032], [10.103, 1.411, 11.142], [7.013, 3.358, 11.196], [4.884, 2.859, 5.484], [2.693, 11.366, 7.188], [10.536, 11.098, 4.72], [5.023, 8.665, 8.845], [9.975, 4.922, 2.691], [11.126, 7.048, 5.576], [6.796, 10.77, 5.692], [3.419, 5.7, 11.337], [7.4, 6.42, 5.706], [9.809, 9.551, 8.628], [8.684, 3.08, 5.995]], "O": [[9.379, 6.873, 1.365], [6.833, 1.638, 6.644], [0.243, 8.701, 9.744], [11.078, 8.985, 3.773], [3.422, 7.615, 7.166], [4.351, 10.292, 5.997], [5.062, 6.406, 9.829], [7.883, 4.78, 7.348], [8.787, 1.266, 4.276], [10.751, 3.209, 1.154], [10.507, 5.481, 9.079], [2.6, 9.831, 1.743], [2.101, 4.232, 1.52], [7.574, 5.283, 9.966], [4.315, 3.3, 10.854], [7.045, 6.367, 3.314], [0.584, 6.46, 3.41], [3.779, 4.465, 8.296], [6.223, 1.045, 10.545], [5.719, 2.53, 1.754], [4.259, 1.618, 7.855], [4.314, 4.493, 3.442], [2.582, 4.062, 5.472], [8.134, 9.344, 4.112], [3.024, 1.459, 5.202], [2.274, 9.332, 4.381], [7.368, 9.35, 1.58], [2.697, 6.876, 2.008], [5.267, 5.235, 6.428], [3.418, 8.561, 10.888], [5.058, 11.122, 1.149], [8.067, 0.857, 1.331], [9.255, 7.471, 7.01], [9.065, 7.694, 9.973], [2.922, 1.568, 1.849], [6.014, 9.255, 10.838], [0.366, 8.724, 7.054], [6.769, 7.049, 8.035], [10.318, 2.7, 8.994], [9.473, 5.28, 4.91], [6.38, 10.664, 8.078], [9.54, 0.134, 6.978], [11.359, 0.034, 9.299], [1.763, 6.561, 9.877], [3.051, 6.623, 4.805], [0.648, 1.251, 3.638], [8.001, 3.677, 2.084], [3.103, 0.967, 10.354], [11.082, 3.119, 6.477], [0.443, 0.737, 0.796], [4.743, 9.274, 3.317], [6.332, 3.195, 8.906], [1.527, 3.838, 9.949], [0.794, 3.745, 3.644], [2.669, 9.665, 8.698], [5.439, 7.532, 1.578], [5.956, 5.11, 0.787], [5.855, 0.817, 4.041], [0.659, 0.572, 6.152], [1.212, 5.819, 7.264], [1.575, 2.264, 7.883], [5.932, 8.188, 5.236], [8.835, 10.683, 10.641], [6.865, 3.475, 4.344], [0.312, 8.65, 1.08]]}}, "run_times": ["melt and quench on the learned potential PET-MAD-S 1.6 (with VASP's single points, to correct its pressure), 6 runs (97 to 102 atoms): 5,860 to 18,963 s each on 4 vCPUs (AMD EPYC).", "r²SCAN+rVV10 relaxation in VASP, 6 runs (97 to 102 atoms): 567 to 8,546 s each on 16 vCPUs (AMD EPYC, Intel Xeon).", "r²SCAN response to a field in VASP, 4 runs (97 to 102 atoms): 1,999 to 4,645 s each on 16 vCPUs (AMD EPYC, Intel Xeon).", "r²SCAN+rVV10 force constants in VASP, 4 runs (97 to 102 atoms): 1,140 to 1,541 s each on 16 vCPUs (AMD EPYC, Intel Xeon).", "r²SCAN+rVV10 elastic constants in VASP, 6 runs (97 to 102 atoms): 1,437 to 6,897 s each on 16 vCPUs (AMD EPYC).", "HSE06 levels in VASP, 4 runs (97 to 102 atoms): 555 to 710 s each on 16 vCPUs (AMD EPYC).", "r²SCAN optical spectrum in VASP, 4 runs (97 to 102 atoms): 879 to 1,340 s each on 16 vCPUs (AMD EPYC, Intel Xeon)."]}